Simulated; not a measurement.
{"formula": "HfTiPt6", "space_group": "P4/mmm", "property": "Bader charges", "method": {"name": "r²SCAN, with Bader's analysis of the density", "program": "our DFT code", "known_error": "In our tests on over 100 crystals, our DFT code's and VASP's mean charges of an element differed by 0.01 e in the median, and by about 0.3 e at most, in perchlorates, where our DFT code's match a calculation with all the electrons."}, "notes": ["Sites are numbered by element in the order of the structure's list, and are given only where an element's atoms differ by 0.05 e or more.", "A Bader charge is not an oxidation state: in a salt it's usually smaller, and in an alloy it also counts how the atoms share the space.", "Our own script averages the atoms' charges, and gives any maximum of the density on a bond between two like atoms of a non-metal or metalloid to those atoms.", "Electrons between the atoms, as in an electride, count as an atom's unless the density has a maximum there.", "The values leave out spin–orbit coupling."], "values": {"mean_charges_e": {"Hf": 2.01, "Ti": 1.7, "Pt": -0.62}, "charges_of_unlike_sites_e": {"Pt1": -0.69, "Pt2": -0.55, "Pt3": -0.62}, "mean_basin_volumes_Å3": {"Hf": 11.3, "Ti": 8.9, "Pt": 17.4}}, "structure": {"cell": {"a": 3.967, "c": 7.923}, "sites": [["Hf", "1a", 0, 0, 0], ["Ti", "1b", 0, 0, 0.5], ["Pt", "1c", 0.5, 0.5, 0], ["Pt", "1d", 0.5, 0.5, 0.5], ["Pt", "4i", 0, 0.5, 0.2561]], "relaxed_in": "r²SCAN", "starting_structure": "a calculated one from the Alexandria database"}, "ground_state": {"method": "r²SCAN", "program": "our DFT code", "energy_above_hull_meV_per_atom": 9, "magnetic_order": "none"}, "run_times": {"this_property": ["Our DFT code, r²SCAN single point with Bader charges (8 atoms, 810 k-points): 28 s on 4 vCPUs (AMD EPYC)."]}}